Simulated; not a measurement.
{"formula": "La2AuZn3", "space_group": "Pmm2", "property": "relaxed structure and formation energy", "method": {"name": "r²SCAN", "program": "our DFT code", "known_error": "On alloys and other crystals with few anions or none in our tests, it missed measured formation enthalpies by 0.05 eV per atom and volumes by 1.5% on average. Its competing phases and elements may have used any of our builds. Put on one zero, their energies agreed within 0.13 meV per atom in nine of ten, but about one magnetic run in fifty ended in another state."}, "notes": ["The values with spin–orbit coupling rest on a further run, with no atom moved. All the others leave it out. In our tests on six compounds, our DFT code and VASP differed by 0.01 eV per atom on average in the coupling's effect on the formation energy.", "The hull is built from a list of measured and predicted phases of these elements, in the same method. Most of those were relaxed by a learned potential and then loosely by DFT, which in a few left the potential's cell as it was.", "In our tests the cohesive energies of 22 transition metals missed by 0.4 eV per atom on average, and a compound carries its elements' errors in proportion.", "The states at the Fermi level are averaged over about 0.1 eV.", "A label such as La1 counts that element's sites, in the structure's order.", "The formation energy is relative to double hcp La, fcc Au and hcp Zn."], "values": {"formation_energy_eV_per_atom": -0.548, "energy_above_hull_meV_per_atom": 15, "cohesive_energy_eV_per_atom": 3.16, "band_gap_eV": 0.0, "states_at_fermi_level_per_eV_per_atom": 0.83, "unenhanced_sommerfeld_coefficient_mJ_per_K2_per_mol_of_atoms": 1.95, "density_g_per_cm3": 8.03, "volume_Å3_per_atom": 23.12, "magnetic_order": "none", "formation_energy_with_spin_orbit_eV_per_atom": -0.562, "band_gap_with_spin_orbit_eV": 0.0, "states_at_fermi_level_with_spin_orbit_per_eV_per_atom": 0.8, "dimensions_of_bonding": 3, "is_polar": true, "nearest_neighbours_Å": {"Zn–Zn": 2.6, "Au–Zn": 2.7, "La–Zn": 3.21, "La–Au": 3.23}, "neighbours": {"La1": "10 Zn (4 at 3.21, 2 at 3.25 and 4 at 3.28 Å), 2 Au at 3.27 Å and 2 La at 3.79 Å", "La2": "4 Au at 3.23 Å, 8 Zn (2 at 3.29 and 6 at 3.30 Å) and 2 La at 3.79 Å", "Au": "3 Zn (2 at 2.70 and 1 at 2.71 Å) and 6 La (4 at 3.23 and 2 at 3.27 Å)", "Zn1": "2 Zn at 2.60 Å, 1 Au at 2.71 Å and 6 La (2 at 3.25 and 4 at 3.30 Å)", "Zn2": "1 Zn at 2.62 Å, 2 Au at 2.70 Å and 6 La (4 at 3.21 and 2 at 3.30 Å)", "Zn3": "3 Zn (2 at 2.60 and 1 at 2.62 Å) and 6 La (4 at 3.28 and 2 at 3.29 Å)"}, "shortest_distances_of_other_pairs_Å": {"Au–Au": 3.79}, "lowest_mixture_of_other_formulas": [{"formula": "LaZn2", "space_group": "Imma", "share_of_atoms": 0.5, "formation_energy_eV_per_atom": -0.4, "structure_is_from": "the Materials Project"}, {"formula": "LaAuZn", "space_group": "Pnma", "share_of_atoms": 0.5, "formation_energy_eV_per_atom": -0.725, "structure_is_by_analogy": true}], "energy_above_that_mixture_meV_per_atom": 15}, "structure": {"cell": {"a": 3.792, "b": 4.568, "c": 8.011}, "sites": [["La", "1a", 0, 0, 0], ["La", "1b", 0, 0.5, 0.4899], ["Au", "1c", 0.5, 0, 0.3323], ["Zn", "1c", 0.5, 0, 0.6704], ["Zn", "1d", 0.5, 0.5, 0.1528], ["Zn", "1d", 0.5, 0.5, 0.8263]], "relaxed_in": "r²SCAN", "before_relaxation": {"source": "a guess, made by putting other elements into a known structure and scaling its cell", "space_group": "Pmm2", "cell": {"a": 3.363, "b": 4.849, "c": 8.395}, "sites": [["La", "1a", 0, 0, 0], ["La", "1b", 0, 0.5, 0.4851], ["Au", "1c", 0.5, 0, 0.3264], ["Zn", "1c", 0.5, 0, 0.6574], ["Zn", "1d", 0.5, 0.5, 0.1601], ["Zn", "1d", 0.5, 0.5, 0.8247]]}}, "notes_on_the_results": {"notes": ["DFT reaches this structure both by itself and after a learned potential has taken the relaxation's first steps. No distortion of lower symmetry was looked for, except any that an order of spins or orbitals brings, so the crystal may be unstable against one.", "Another structure of this formula, one from Alexandria in space group Fmmm, lies 2 meV per atom above the crystal, which counts as a tie, and has nearly the same volume.", "No lower state came from starting with parallel or opposed spins."]}, "run_times": {"relaxation_and_ground_state": ["The learned potential PET-MAD, first guess at the structure, which DFT may not use (6 atoms): 17 s on 4 vCPUs (AMD EPYC).", "Our DFT code, r²SCAN single point, 11 runs: from 13 s (6 atoms, 256 k-points, light settings) to 70 s (12 atoms, 128 k-points, spin-polarised, light settings) on 4 vCPUs, summing to 7.2 min.", "Our DFT code, r²SCAN single point, 2 runs (12 atoms, spin-polarised, light settings): 11 s (128 k-points) and 14 s (126 k-points) on 16 vCPUs (AMD EPYC).", "Our DFT code, r²SCAN relaxation, 3 runs (6 atoms): from 19 s (108 k-points, 5 steps) to 66 s (280 k-points, 6 steps) on 4 vCPUs (Intel Xeon), summing to 2.1 min.", "Our DFT code, r²SCAN relaxation (6 atoms, 630 k-points, 4 steps): 12 s on 16 vCPUs (AMD EPYC).", "Our DFT code, r²SCAN single point with band energies (6 atoms, 336 k-points, bands at 258 k-points): 7 s on 16 vCPUs (AMD EPYC).", "Our DFT code, r²SCAN single point with density of states (6 atoms, 128 k-points, 1,024-point k-mesh for the density of states): 54 s on 4 vCPUs (Intel Xeon).", "Our DFT code, r²SCAN+SOC single point with density of states (6 atoms, 128 k-points, 1,024-point k-mesh for the density of states): 20 s on 16 vCPUs (AMD EPYC).", "Together these used 59 vCPU-minutes."]}}